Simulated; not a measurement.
{"formula": "Mn2FeMoO6", "space_group": "P1", "property": "band gap and magnetic moments under pressure", "method": {"name": "r²SCAN+U (U = 1.7 eV on Mn, 2.5 eV on Fe and 2.7 eV on Mo), from cells of slightly less and more volume with the shape and atoms relaxed, at 0 K", "program": "dft", "known_error": "In our tests of r²SCAN on nine mostly stiff crystals without moments, the gap's dE/d ln V was on average 1.0 eV from the measured one and its dE/dP 7 meV per GPa, though a soft crystal's error per GPa can be many times that, and those tests say nothing of a magnet's slopes."}, "notes": ["The remaining notes are on the crystal's structure and ground state.", "The gap in r²SCAN+U may be too narrow, but a U on Mo or W can also open a gap in a crystal that is really a metal.", "r²SCAN+U can choose the wrong magnetic order, or give one to a crystal that really has none.", "With a U, an order of the d orbitals can distort a crystal far more than it really does."], "caution": "Some of these results are doubtful; see the notes after them.", "structure": {"cell": {"a": 5.227, "b": 5.237, "c": 5.523, "alpha": 90.73, "beta": 118.04, "gamma": 119.35}, "sites": [["Mn", "1a", 0, 0, 0], ["Mn", "1a", 0.001, 0.4873, 0.5046], ["Fe", "1a", 0.4539, 0.2217, 0.6693], ["Mo", "1a", 0.4357, 0.7104, 0.1523], ["O", "1a", 0.2652, 0.3296, 0.8562], ["O", "1a", 0.2646, 0.428, 0.35], ["O", "1a", 0.5112, 0.071, 0.3602], ["O", "1a", 0.5166, 0.9303, 0.8625], ["O", "1a", 0.8862, 0.8158, 0.3556], ["O", "1a", 0.9313, 0.5858, 0.8676]], "relaxed_in": "r²SCAN+U (U = 1.7 eV on Mn, 2.5 eV on Fe and 2.7 eV on Mo)", "starting_structure": "a calculated one from the Open Quantum Materials Database"}, "values": {"gap_slope_with_pressure_meV_per_GPa": null, "gap_slope_with_log_volume_eV": null, "least_direct_gap_slope_with_log_volume_eV": null, "log_moment_slope_with_log_volume": 0.16, "hydrostatic_bulk_modulus_GPa": 157}, "ground_state": {"method": "r²SCAN+U", "program": "dft", "energy_above_hull_meV_per_atom": 68, "band_gap_eV": 0.78, "magnetic_order": "ferrimagnetic"}, "notes_on_the_results": {"notes": ["With 2% less and more volume (steps of 0.02 in ln V), and the shape and atoms relaxed, in the same magnetic order, the pressure changes by +3.42 and −2.85 GPa, which is a bulk modulus of 157 GPa. Each 1% of volume changes a by 0.28%, b by 0.16% and c by 0.31%, and the angles too.", "The r²SCAN+U gap changes by −46 meV when squeezed and by +57 meV when stretched. Those make no single slope. The squeezed side alone gives a dE/d ln V of 2.32 eV and the stretched side 2.84, and neither counts as a result.", "The least direct gap changes by −54 meV when squeezed and by +65 meV when stretched. Those make no single slope. The squeezed side alone gives a dE/d ln V of 2.68 eV and the stretched side 3.24, and neither counts as a result.", "The integral of the spin density's size, which is 1.50 μB per atom, changes by −0.34% when squeezed and by +0.32% when stretched, so d ln m/d ln V is 0.16. The net moment doesn't change.", "The remaining notes are on the crystal's structure and ground state.", "The crystal's relaxation began in space group R3 with 10 atoms in the primitive cell, and didn't keep that symmetry.", "In rougher runs, whose k-points may differ, another magnetic order has nearly the lowest one's energy, and a gap in r²SCAN+U that is about 0.4 eV wider."]}, "run_times": {"this_property": ["r²SCAN+U relaxation in a fixed cell, 11 runs (10 atoms, 7×7×7 k-mesh, spin-polarised): from 23 s (1 step) to 1.9 min (7 steps) on 16 vCPUs (AMD EPYC), summing to 16 min.", "r²SCAN+U single point with band energies, 3 runs (10 atoms, 7×7×7 k-mesh, bands at 161 k-points, spin-polarised): 26 to 31 s each on 16 vCPUs (AMD EPYC), summing to 88 s.", "Together these used 4.6 vCPU-hours."]}}